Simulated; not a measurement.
{"formula": "SrPd2Sb2", "space_group": "I4/mmm", "property": "plasma frequency and Fermi velocity", "method": {"name": "r²SCAN", "program": "The DFT code and BoltzTraP2 26.3.1", "known_error": "In our tests on 28 metals, its plasma frequencies missed the measured ones by 13% in the median and were mostly too high, most of all in the magnets Fe and FeSn, at 1.7 and 2.6 times the measured."}, "notes": ["BoltzTraP2 interpolated the bands from 153 irreducible k-points. The sums over the Fermi surface are at 300 K, without spin–orbit coupling. The plasma frequency is Drude's, unscreened. All electrons are taken to have one mean free path λ, which isn't calculated. Correlations that make electrons heavier are left out.", "The remaining notes are on the crystal's structure and ground state.", "A real form can lie above another if it is made at high pressure or temperature. DFT can also misrank two forms, as r²SCAN puts rutile above anatase, and hcp Co above bcc."], "caution": "The crystal's structure or ground state is in some doubt; see the notes after the results.", "structure": {"cell": {"a": 4.648, "c": 11.011}, "sites": [["Sr", "2a", 0, 0, 0], ["Pd", "4d", 0, 0.5, 0.25], ["Sb", "4e", 0, 0, 0.3687]], "relaxed_in": "r²SCAN", "starting_structure": "a calculated one from the Materials Project"}, "values": {"plasma_frequency_eV": 5.16, "rms_fermi_velocity_1e5_m_per_s": 8.28, "resistivity_times_mean_free_path_1e-16_ohm_m2": 15.5, "lowest_plasma_frequency_eV": 4.61, "highest_plasma_frequency_eV": 6.12, "resistivity_times_mean_free_path_along_best_axis_1e-16_ohm_m2": 11.9, "resistivity_times_mean_free_path_along_worst_axis_1e-16_ohm_m2": 18.3}, "ground_state": {"method": "r²SCAN", "program": "dft", "energy_above_hull_meV_per_atom": 12, "magnetic_order": "none"}, "notes_on_the_results": {"notes": ["The plasma frequency is 4.61 eV in the ab plane and 6.12 along c, with a root mean square of 5.16.", "The resistivity times λ is 18.3 × 10⁻¹⁶ Ω m² in the ab plane and 11.9 along c, with a harmonic mean of 15.5.", "The remaining notes are on the crystal's structure and ground state.", "The crystal lies 12 meV per atom above another structure of this formula, one from the Materials Project in space group P4/nmm."]}, "run_times": {"this_property": ["r²SCAN single point with band energies, 3 runs (5 atoms, 400 k-points): from 8 s (bands at 66 k-points) to 14 s (bands at 320 k-points) on 4 vCPUs (AMD EPYC), summing to 33 s.", "BoltzTraP2, band interpolation and Boltzmann transport, 2 runs (5 atoms, 3 bands): 6 s (66 irreducible k-points) and 7 s (153 irreducible k-points) on 4 vCPUs (AMD EPYC).", "Together these used 3.1 vCPU-minutes."]}}